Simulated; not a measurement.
{"formula": "Ba3ZrS5", "space_group": "I4/mcm", "property": "spin–orbit splittings at the band edges", "method": {"name": "r²SCAN with spin–orbit coupling", "program": "dft", "known_error": "In our tests on 11 semiconductors with no atom heavier than tellurium, r²SCAN's split-off energies were typically 5% under the measured ones (in Carrier and Wei, arXiv:cond-mat/0403409), while its gaps are usually too narrow, and its spin splittings have had only one test against measurement (Sakano et al., arXiv:1205.3005)."}, "notes": ["The bands, and so the gap, were made self-consistent with spin–orbit coupling, with no atom moved.", "The crystal has an inversion, which with time reversal keeps every level twofold, so no band's spins are split.", "Coordinates of k are in the reciprocal axes of the conventional cell.", "The remaining notes are on the crystal's structure and ground state.", "The gap in r²SCAN+rVV10 is typically 20 to 30% too narrow, by our tests."], "structure": {"cell": {"a": 8.427, "c": 14.468}, "sites": [["Ba", "4a", 0, 0, 0.25], ["Ba", "8h", 0.1602, 0.6602, 0], ["Zr", "4b", 0, 0.5, 0.25], ["S", "4c", 0, 0, 0], ["S", "16l", 0.1566, 0.6566, 0.3514]], "relaxed_in": "r²SCAN+rVV10", "starting_structure": "a calculated one from the Alexandria database"}, "values": {"r²SCAN_gap_without_the_coupling_eV": 1.84, "r²SCAN_gap_with_the_coupling_eV": 1.84, "valence_top_at": "zone-boundary point k = (0, 0, 1)", "conduction_bottom_at": "zone-boundary point k = (0.5, 0.5, 0)", "valence_spin_splitting_meV": 0, "valence_spin_splitting_coefficient_α_eV_Å": 0, "conduction_spin_splitting_meV": 0, "conduction_spin_splitting_coefficient_α_eV_Å": 0}, "ground_state": {"method": "r²SCAN+rVV10", "program": "dft", "energy_above_hull_meV_per_atom": 63, "magnetic_order": "none"}, "notes_on_the_results": {"notes": ["Without the coupling, the valence edge at the zone-boundary point k = (0, 0, 1) has three levels within 209 meV. With it, the second pair of levels there lies 194 meV lower than the first, and the third 225 meV lower. The closest fit to one threefold level has a split-off energy of 44 meV. That doesn't count as a value, since unrelated levels can fit so small an energy by chance.", "Without the coupling, the conduction edge isn't a threefold level that lies clear of the other bands, so it gets no split-off energy."]}, "run_times": {"this_property": ["r²SCAN single point, 2 runs (18 atoms): 4 s (16 k-points) and 8 s (75 k-points) on 4 vCPUs (AMD EPYC).", "r²SCAN single point with band energies, 2 runs (18 atoms, 16 k-points): 7 s (bands at 28 k-points) and 16 s (bands at 37 k-points) on 16 vCPUs.", "r²SCAN+SOC single point with band energies (18 atoms, 16 k-points, with a search for the band edges): 4.9 min on 16 vCPUs (Intel Xeon).", "Together these used 86 vCPU-minutes."]}}